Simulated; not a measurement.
{"property": "binding of a point defect to a dislocation", "host": "Ge", "host_structure": "diamond-cubic", "dislocation": "90° Shockley partial", "burgers_vector": "1/6⟨112⟩, 2.32 Å long", "line": "⟨110⟩", "glide_plane": "{111}", "form": "glide set, with the single-period reconstruction, which in r²SCAN lies 0.05 eV/Å above the lowest form found", "defect": "Ni in place of Ge", "series": ["Substitutes for Ge, and its vacancy, at the 90° Shockley partial (single period) in Ge, by defect", "Ni in place of Ge at the dislocations of Ge, by dislocation", "Substitutional Ni at the 90° Shockley partial (single period) in diamond-cubic elements, by host"], "definition": "The defect's energy in the perfect crystal less that at its best place found at the core, each over the same cell without it, so that a positive value means attraction. The defect is defined by the atoms added and removed, and may take any shape. The main value has the Fermi level at the middle of each method's own gap, and on each side the charge that HSE06 makes stable there, among those found. The cores' own bands keep their filling.", "cell": "A periodic cell of 576 atoms, 16.1 Å long along the line, has two straight dislocations of opposite sign, joined by a ribbon of intrinsic stacking fault. Each lies 20 Å from the nearest other, and the cell was strained to cancel its mean stress, except along the line. One dislocation takes the defect.", "method": "Plane-wave PAW DFT in our DFT code, at 0 K, with no vibrations or spin–orbit coupling. Every run has a cutoff of 330 eV (the middle of its fade, and below the program's default for many elements), with our DFT code's larger frozen core for Ge, and Gaussian smearing of 0.01 eV. r²SCAN relaxed the structures, at its own lattice. The values in HSE06 and a dielectric-dependent r²SCAN hybrid (5.6% exact exchange, which is 1/ε∞ in r²SCAN) are single points on those. Each supercell's energy follows our DFT code's search for lower electronic states, magnetic ones included. The reference is a perfect supercell of 576 atoms with the same length along the line. Forces are under 0.02 eV/Å, at the k-point (¼, ¼, ¼). Charged cells have Kumagai and Oba's correction, with r²SCAN's static permittivity (a mean of 17.7), and the two cells are aligned by the potential at the atoms farthest from the cores. A charge counts only where our own test finds its carriers bound to the defect, and not spread through the cell or along a core. A carrier that only a hybrid's own relaxation would trap is missed.", "search": "At the core the learned potential PET-OMat made 66 relaxations, from unlike sites and from random leaps. At each charge of the main search another learned potential relaxed 46 starts. DFT relaxed 16 structures: the lowest of those and some sites picked for their strain or bonding, and at other charges its own lowest and some with a bond opened. The perfect crystal was searched likewise, with 7 in DFT.", "known_errors": "This kind of calculation missed its small check against measurements. In Si, r²SCAN binds neutral O 44% and neutral B 90% more strongly than measured, and neutral Au 53% more weakly, though measurements average over sites. A weaker check of sites, mostly against images of nitride alloys, passed with 9 of 10: in eight cases in GaN, AlN and diamond (four from one experiment) r²SCAN puts the solute on the observed side of the core, as its size alone would, and in GaN it picks the dislocation that gathers more Al, but not the one that gathers more Mg. Binding energies in other hosts, and the charge levels, are unchecked. In 15 repeats, a cell with 1.8 times the atoms changed r²SCAN's binding by 0.025 eV (3%) on average, and by up to 0.08 eV (20%) for a charged dopant in GaAs. In 5, a longer line changed it by 0.016 eV (1%) on average. In 29 random cases, two searches from different seeds, one twice as wide and neither with exchanges of atoms, gave main values within 0.05 eV in 25. For a vacancy and an interstitial in SiC they differed by 0.6 and 0.7 eV (19 and 66%). In 6 cases the energy at some charge differed by over 0.1 eV, so the other charges and the levels are less sure. On 67 bindings in 14 semiconductors, r²SCAN in VASP differed by 0.024 eV (2%) on average, and at most by 0.18 eV (43%), for Cu in InP. That leaves out five in which VASP ended in another spin state, and those in which it gave no value. In 58 tests of r²SCAN, PBEsol and RPBE on small cells, these settings gave forces within 0.5% of those at 600 eV with the default cores.", "doubts": ["Some of these results are doubtful; see the notes after them."], "charge": {"at_the_core": -1, "in_the_perfect_crystal": -1}, "binding_energy_eV": {"r²SCAN": 1.06, "HSE06": 1.29, "dielectric-dependent r²SCAN hybrid": 1.1}, "agreement": "All find attraction. They span 0.23 eV, or 20% of their mean size.", "by_charge": {"+2": {"r²SCAN at the core": "leaves holes in a band", "r²SCAN in the perfect crystal": "4 Ge at 2.29 Å, 0.0 μB, and metastable, as freeing carriers to a band gains 0.11 eV"}, "+1": {"r²SCAN at the core": "not calculated", "r²SCAN in the perfect crystal": "4 Ge at 2.29–2.30 Å, 1.0 μB"}, "0": {"r²SCAN at the core": "4 Ge at 2.27–2.38 Å, 0.0 μB", "r²SCAN in the perfect crystal": "4 Ge at 2.30 Å, 2.0 μB", "binding_eV": {"r²SCAN": 1.09, "HSE06": 1.38}}, "−1": {"r²SCAN at the core": "4 Ge at 2.27–2.36 Å, 1.0 μB", "r²SCAN in the perfect crystal": "4 Ge at 2.30 Å, 3.0 μB", "binding_eV": {"r²SCAN": 1.06, "HSE06": 1.29}}, "−2": {"r²SCAN at the core": "4 Ge at 2.22–2.30 Å, 0.0 μB, but not stable while the clean core is neutral, so the core itself may hold these carriers", "r²SCAN in the perfect crystal": "4 Ge at 2.27–2.29 Å, 2.0 μB"}}, "charge_levels": {"about": "Transitions between the charges that count, in eV above the perfect crystal's valence edge, so with no shallow, hydrogen-like ones. HSE06 has only the charges that r²SCAN makes stable in or near its gap, at the core or in the crystal. The core's are given only within the window in which the clean core stays neutral, as judged by the clean array's bands and by opening a bond to trap two carriers.", "r²SCAN": {"crystal's_gap": 0.34, "in_the_perfect_crystal": {"0/−1": 0.09}, "window": [0.02, 0.25], "at_the_core": {"0/−1": 0.13}, "binding_eV_with_the_Fermi_level_at_the_window's_ends": [1.09, 1.06]}, "HSE06": {"crystal's_gap": 0.77, "in_the_perfect_crystal": {"0/−1": 0.1, "−1/−2": 0.4}, "window": [0.04, 0.61], "at_the_core": {"0/−1": 0.18}, "binding_eV_with_the_Fermi_level_at_the_window's_ends": [1.38, 1.09]}}, "by_place": {"about": "r²SCAN's binding at each unlike place that it relaxed, with the charge 0 there and in the perfect crystal. It leaves out 2 where the defect didn't hold that charge or the other dislocation changed, which may be lower.", "columns": ["x from the core's middle (Å)", "y", "the clean site's volume (% over the crystal's)", "nearest atoms", "binding (eV)"], "rows": [[1.2, -0.6, -0.6, "4 Ge at 2.27–2.38 Å, with 0 μB, for 2 in the crystal", 1.09], [-0.8, -0.6, 0.8, "4 Ge at 2.28–2.38 Å, with 0 μB, for 2 in the crystal", 1.05], [-2.0, 0.1, 1.7, "4 Ge at 2.25–2.36 Å, with 0 μB, for 2 in the crystal", 0.72], [1.9, -3.0, -3.5, "4 Ge at 2.26–2.29 Å, with 0 μB, for 2 in the crystal", 0.64], [-0.5, -3.9, -6.1, "4 Ge at 2.24–2.28 Å, with 0 μB, for 2 in the crystal", 0.32], [10.1, 9.4, 0.1, "4 Ge at 2.29–2.31 Å", 0.07, "between the dislocations"]]}, "structures_in_r²SCAN": {"about": "Of the main states. Atoms are given in Å from the guest, with z along the line, and at the core y normal to {111}. The crystal's nearest neighbours are 2.46 Å apart. A Löwdin charge depends on its basis, and suits only a comparison of the two places.", "clean_core": {"period_ang": 4.02, "in_8.03_ang_of_line": {"rings_of_3_4_5_or_7_atoms": {"5": 2, "7": 6}, "atoms_without_their_four_usual_neighbours": {}}, "shortest_and_longest_bonds_ang": {"Ge–Ge": [2.4, 2.56]}, "least_and_greatest_bond_angle_deg": [96, 134]}, "at_the_core": {"ang_from_the_core's_middle": 1.3, "side": "the extra half-plane's (compressed)", "clean_site's_Voronoi_volume_percent_over_the_crystal's": -0.6, "clean_site's_neighbours": {"Ge": 4}, "electron's_potential_energy_at_the_clean_site_over_the_far_atoms'_eV": 0.05, "nearest_atoms": "4 Ge at 2.27–2.36 Å", "ang_off_its_site": 0.27, "host_atoms_that_moved_over_0.3_bonds": 0, "Lowdin_charge_e": 0.59, "moment_added_to_the_cell_muB": 1.0, "guest's_Hirshfeld_moment_muB": 0.42, "charge_correction_eV": 0.04, "atoms": ["Ni 0.00 0.00 0.00", "Ge 0.96 0.78 1.91", "Ge 1.30 0.71 -1.82", "Ge 0.61 -2.23 -0.38", "Ge -1.99 -0.16 1.26", "Ge -3.02 0.79 -0.78", "Ge -2.10 -0.15 -2.94", "Ge -1.53 -3.36 -0.54", "Ge 0.81 3.27 1.66", "Ge 0.28 -0.13 -3.86", "Ge 3.47 0.05 1.78", "Ge -2.61 -2.52 1.47", "Ge 1.71 -3.22 1.59", "Ge 0.87 3.18 -2.33", "Ge -0.41 4.06 -0.39", "Ge 0.18 -0.11 4.14", "Ge 3.66 0.06 -2.21", "Ge -2.82 3.27 -0.53", "Ge 1.74 -3.29 -2.30"]}, "in_the_perfect_crystal": {"nearest_atoms": "4 Ge at 2.30 Å", "ang_off_its_site": 0.01, "host_atoms_that_moved_over_0.3_bonds": 0, "Lowdin_charge_e": 0.66, "moment_added_to_the_cell_muB": 3.0, "guest's_Hirshfeld_moment_muB": 1.02, "charge_correction_eV": 0.04, "atoms": ["Ni 0.00 0.00 0.00", "Ge 1.09 -0.77 1.87", "Ge 0.00 2.30 0.00", "Ge -2.17 -0.77 0.00", "Ge 1.08 -0.77 -1.88", "Ge -1.14 3.26 1.97", "Ge 0.02 -0.02 3.97", "Ge -3.45 -0.02 1.97", "Ge 2.28 3.26 0.00", "Ge -1.14 3.26 -1.98", "Ge 3.44 -0.02 2.00", "Ge -3.45 -0.02 -1.98", "Ge 3.43 -0.02 -2.01", "Ge 0.02 -0.02 -3.98", "Ge -2.31 -3.24 0.00", "Ge 1.16 -3.24 2.00", "Ge 1.16 -3.24 -2.01"]}}, "notes_on_the_results": {"doubts": ["With the guest replaced by Ge again, the dislocation relaxed up to 0.39 eV below the clean cell in r²SCAN. In every method such a fall is taken off the binding of each state whose core has changed in that way, which the main one's hasn't. A state that is only about halfway there is unsure by the whole fall, and a level includes any difference between its two charges' falls.", "Our DFT code warned of gap_may_close in HSE06 and the dielectric-dependent r²SCAN hybrid."]}, "run_times": ["r²SCAN relaxation of the host alone in the dipole's cell, with a search for lower electronic states, in our DFT code (576 atoms): 386 s on 32 vCPUs (AMD EPYC).", "a search of a defect's sites and shapes, with the learned potential PET-OMat, 2 runs (576 atoms): 103 to 299 s each on 16 vCPUs (AMD EPYC, Intel Xeon).", "r²SCAN relaxation of the defect in the dipole's cell, with a search for lower electronic states, in our DFT code, 16 runs (576 atoms): 52 to 76 s each on one H100.", "relaxations with a learned potential, and not DFT, 9 runs (576 atoms): 5 to 11 s each on one shared H100.", "r²SCAN relaxation of the host after the guest has left, in the dipole's cell, with a search for lower electronic states, in our DFT code, 2 runs (576 atoms): 27 to 28 s each on one H100.", "HSE06 single point of the defect in the dipole's cell, with a search for lower electronic states, in our DFT code, 3 runs (576 atoms): 85 to 259 s each on one H100.", "HSE06 single point of the host alone in the dipole's cell, with a search for lower electronic states, in our DFT code (576 atoms): 48 s on one H200.", "HSE06 single point of the host after the guest has left, in the dipole's cell, with a search for lower electronic states, in our DFT code (576 atoms): 51 s on one H100.", "r²SCAN relaxation of carriers that the clean core traps, in the dipole's cell, with a search for lower electronic states, in our DFT code, 2 runs (576 atoms): 402 to 1,248 s each on 32 vCPUs (AMD EPYC).", "dielectric-dependent r²SCAN hybrid single point of the defect in the dipole's cell, with a search for lower electronic states, in our DFT code (576 atoms): 90 s on one H100.", "dielectric-dependent r²SCAN hybrid single point of the host alone in the dipole's cell, with a search for lower electronic states, in our DFT code (576 atoms): 57 s on one H200.", "r²SCAN relaxation of the host alone in the perfect supercell, with a search for lower electronic states, in our DFT code (576 atoms): 359 s on 32 vCPUs (AMD EPYC).", "r²SCAN relaxation of the defect in the perfect supercell, with a search for lower electronic states, in our DFT code, 7 runs (576 atoms): 1,236 to 2,686 s each on 32 vCPUs (AMD EPYC, Intel Xeon).", "HSE06 single point of the defect in the perfect supercell, with a search for lower electronic states, in our DFT code, 5 runs (576 atoms): 86 to 218 s each on one H200.", "HSE06 single point of the host alone in the perfect supercell, with a search for lower electronic states, in our DFT code (576 atoms): 46 s on one H200.", "dielectric-dependent r²SCAN hybrid single point of the defect in the perfect supercell, with a search for lower electronic states, in our DFT code (576 atoms): 128 s on one H200.", "dielectric-dependent r²SCAN hybrid single point of the host alone in the perfect supercell, with a search for lower electronic states, in our DFT code (576 atoms): 62 s on one H200."]}